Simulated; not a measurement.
{"series": "The Sc–Zn system: Hall coefficients", "what_changes": "the structure, and the share of Zn where the formulas differ", "about": "These values are gathered from the members' own records, and the series may have further members that aren't given here. A pair of members is compared in the methods that have both. The methods disagree on it if two put it in opposite orders, each by more than any stated margin, and it's otherwise too close to tell if one is within that margin. Signs are counted likewise. A percentage is null where the mean size is within the margin. Agreement between methods doesn't show that they're right.", "quantities": [{"quantity": "the mean weak-field Hall coefficient at 295 K, for equal mean free paths, in 1e-10 m³/C", "methods_and_checks": ["Plane-wave PAW DFT, on perfect crystals at zero pressure, some of which may really be disordered, or stable only at another pressure or temperature. The main method is r²SCAN. Every method takes the main one's 0 K lattice. The transport is semiclassical, and the scattering isn't calculated: all states are assumed to have equal paths. The mean is a third of the Hall tensor's trace, and is negative for electrons. Our Hall coefficients missed their lab check, which was fixed beforehand for equal paths. In 15 nonmagnetic compounds at room temperature, two of them silicides and none an aluminide, the main method's differed from the measured ones by a median 59%, with one sign wrong, and 5 of 14 elements' signs were wrong too. For equal times the compounds' differed by 57%, with no sign wrong. With the phonons' own scattering they differed by 39%, with no sign wrong, in the 14 that gave a value. Most of the measurements are of films or were read off figures, and three doubtful ones were left out. Other studies of three of our worst misses, which we looked for only afterwards, differ from those used by up to tenfold and lie nearer to ours, so these figures may overstate our errors up to twofold."], "members": [{"member": "ScZn (Pm-3m)", "note": "The mean Hall coefficient's sign depends on the scattering: r²SCAN's for equal paths is the opposite of that for the phonons' own scattering in r²SCAN, and so may be wrong.", "r²SCAN": 1.23, "PBEsol": 1.24, "LAK": 1.25, "HSE06": 1.28}, {"member": "ScZn2 (P6_3/mmc)", "note": "In HSE06 the program warned of a possible lower state, with a gap or unpaired spins, though true metals can get that warning too. None was searched for. In r²SCAN its bands' parts of the mean Hall coefficient for equal paths nearly cancel, so unequal scattering could change even its sign.", "r²SCAN": -1.39, "PBEsol": -1.03, "LAK": -1.36, "HSE06": -1.5}, {"member": "ScZn12 (I4/mmm)", "note": "The mean Hall coefficient's sign depends on the scattering: r²SCAN's for equal paths is the opposite of that for equal times, and so may be wrong. In r²SCAN its bands' parts of the mean Hall coefficient for equal paths nearly cancel, so unequal scattering could change even its sign.", "r²SCAN": 0.868, "PBEsol": 0.999, "LAK": 0.786, "HSE06": 0.795}], "agreement": {"margin": 0.05, "all methods": {"on_each_member's_sign": {"agree": 3, "disagree": 0}, "on_each_pair's_order": {"agree": 3, "disagree": 0}}, "PBEsol against r²SCAN": {"on_each_member's_sign": {"agree": 3, "disagree": 0}, "on_each_pair's_order": {"agree": 3, "disagree": 0}, "mean_difference": 0.167, "mean_absolute_difference_as_percent_of_the_mean_size": 14.4, "mean_absolute_difference_in_changes_between_members_as_percent_of_their_mean_size": 13.4}, "LAK against r²SCAN": {"on_each_member's_sign": {"agree": 3, "disagree": 0}, "on_each_pair's_order": {"agree": 3, "disagree": 0}, "mean_difference": -0.0107, "mean_absolute_difference_as_percent_of_the_mean_size": 3.8, "mean_absolute_difference_in_changes_between_members_as_percent_of_their_mean_size": 4.3}, "HSE06 against r²SCAN": {"on_each_member's_sign": {"agree": 3, "disagree": 0}, "on_each_pair's_order": {"agree": 3, "disagree": 0}, "mean_difference": -0.0443, "mean_absolute_difference_as_percent_of_the_mean_size": 6.7, "mean_absolute_difference_in_changes_between_members_as_percent_of_their_mean_size": 6.1}}}, {"quantity": "the mean weak-field Hall coefficient at 295 K, for equal relaxation times, in 1e-10 m³/C", "methods_and_checks": ["Plane-wave PAW DFT, on perfect crystals at zero pressure, some of which may really be disordered, or stable only at another pressure or temperature. The main method is r²SCAN. Every method takes the main one's 0 K lattice. The transport is semiclassical, and the scattering isn't calculated: all states are assumed to have equal times. The mean is a third of the Hall tensor's trace, and is negative for electrons. Our Hall coefficients missed their lab check, which was fixed beforehand for equal paths. In 15 nonmagnetic compounds at room temperature, two of them silicides and none an aluminide, the main method's differed from the measured ones by a median 59%, with one sign wrong, and 5 of 14 elements' signs were wrong too. For equal times the compounds' differed by 57%, with no sign wrong. With the phonons' own scattering they differed by 39%, with no sign wrong, in the 14 that gave a value. Most of the measurements are of films or were read off figures, and three doubtful ones were left out. Other studies of three of our worst misses, which we looked for only afterwards, differ from those used by up to tenfold and lie nearer to ours, so these figures may overstate our errors up to twofold."], "members": [{"member": "ScZn (Pm-3m)", "note": "The mean Hall coefficient's sign depends on the scattering: r²SCAN's for equal paths is the opposite of that for the phonons' own scattering in r²SCAN, and so may be wrong.", "r²SCAN": 1.24, "PBEsol": 1.44, "LAK": 1.21, "HSE06": 1.13}, {"member": "ScZn2 (P6_3/mmc)", "note": "In HSE06 the program warned of a possible lower state, with a gap or unpaired spins, though true metals can get that warning too. None was searched for. In r²SCAN its bands' parts of the mean Hall coefficient for equal paths nearly cancel, so unequal scattering could change even its sign.", "r²SCAN": -0.91, "PBEsol": -0.917, "LAK": -0.269, "HSE06": -0.918}, {"member": "ScZn12 (I4/mmm)", "note": "The mean Hall coefficient's sign depends on the scattering: r²SCAN's for equal paths is the opposite of that for equal times, and so may be wrong. In r²SCAN its bands' parts of the mean Hall coefficient for equal paths nearly cancel, so unequal scattering could change even its sign.", "r²SCAN": -1.52, "PBEsol": -1.42, "LAK": -1.5, "HSE06": -1.49}], "agreement": {"margin": 0.05, "all methods": {"on_each_member's_sign": {"agree": 3, "disagree": 0}, "on_each_pair's_order": {"agree": 3, "disagree": 0}}, "PBEsol against r²SCAN": {"on_each_member's_sign": {"agree": 3, "disagree": 0}, "on_each_pair's_order": {"agree": 3, "disagree": 0}, "mean_difference": 0.0977, "mean_absolute_difference_as_percent_of_the_mean_size": 8.4, "mean_absolute_difference_in_changes_between_members_as_percent_of_their_mean_size": 7.5}, "LAK against r²SCAN": {"on_each_member's_sign": {"agree": 3, "disagree": 0}, "on_each_pair's_order": {"agree": 3, "disagree": 0}, "mean_difference": 0.21, "mean_absolute_difference_as_percent_of_the_mean_size": 18.8, "mean_absolute_difference_in_changes_between_members_as_percent_of_their_mean_size": 24.3}, "HSE06 against r²SCAN": {"on_each_member's_sign": {"agree": 3, "disagree": 0}, "on_each_pair's_order": {"agree": 3, "disagree": 0}, "mean_difference": -0.0293, "mean_absolute_difference_as_percent_of_the_mean_size": 4.0, "mean_absolute_difference_in_changes_between_members_as_percent_of_their_mean_size": 5.1}}}, {"quantity": "the transverse magnetoresistance at 295 K, in 10 T and for a path of 10 nm, in %", "methods_and_checks": ["Plane-wave PAW DFT, on perfect crystals at zero pressure, some of which may really be disordered, or stable only at another pressure or temperature. The main method is r²SCAN. Every method takes the main one's 0 K lattice. The transport is semiclassical, and the scattering isn't calculated: all states are assumed to have equal paths. It's a mean over three axes at right angles, and has no lab check."], "members": [{"member": "ScZn (Pm-3m)", "r²SCAN": 0.94, "PBEsol": 1.1, "LAK": 0.86, "HSE06": 0.81}, {"member": "ScZn2 (P6_3/mmc)", "note": "In HSE06 the program warned of a possible lower state, with a gap or unpaired spins, though true metals can get that warning too. None was searched for.", "r²SCAN": 4.5, "PBEsol": 4.4, "LAK": 4.4, "HSE06": 4.4}, {"member": "ScZn12 (I4/mmm)", "r²SCAN": 3.0, "PBEsol": 3.0, "LAK": 2.9, "HSE06": 3.0}], "agreement": {"margin": 0.01, "all methods": {"on_each_member's_sign": {"agree": 3, "disagree": 0}, "on_each_pair's_order": {"agree": 3, "disagree": 0}}, "PBEsol against r²SCAN": {"on_each_member's_sign": {"agree": 3, "disagree": 0}, "on_each_pair's_order": {"agree": 3, "disagree": 0}, "mean_difference": 0.02, "mean_absolute_difference_as_percent_of_the_mean_size": 3.1, "mean_absolute_difference_in_changes_between_members_as_percent_of_their_mean_size": 7.3}, "LAK against r²SCAN": {"on_each_member's_sign": {"agree": 3, "disagree": 0}, "on_each_pair's_order": {"agree": 3, "disagree": 0}, "mean_difference": -0.0933, "mean_absolute_difference_as_percent_of_the_mean_size": 3.3, "mean_absolute_difference_in_changes_between_members_as_percent_of_their_mean_size": 0.6}, "HSE06 against r²SCAN": {"on_each_member's_sign": {"agree": 3, "disagree": 0}, "on_each_pair's_order": {"agree": 3, "disagree": 0}, "mean_difference": -0.0767, "mean_absolute_difference_as_percent_of_the_mean_size": 2.7, "mean_absolute_difference_in_changes_between_members_as_percent_of_their_mean_size": 3.7}}}]}